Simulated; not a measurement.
{"series": "Interstitial H in the middle of the oxide, for orthorhombic Hf₀.₅Zr₀.₅O₂ between electrodes, by the electrode", "what_changes": "the electrode", "about": "These values are gathered from the members' own records, and the series may have further members that aren't given here. A pair of members is compared in the methods that have both. The methods disagree on it if two put it in opposite orders, each by more than any stated margin, and it's otherwise too close to tell if one is within that margin. Signs are counted likewise. A percentage is null where the mean size is within the margin. Agreement between methods doesn't show that they're right.", "quantities": [{"quantity": "the formation energy at the electrode's Fermi level, with atoms from their elements, in eV", "methods_and_checks": ["Plane-wave PAW DFT, with waves that fade out about a cutoff of 510 eV and end at 561, a shifted 2×2×1 k-mesh and 0.2 eV of Gaussian smearing, extrapolated to none. The meta-GGA r²SCAN relaxed all the atoms, and so did the screened hybrid HSE06 for a defect that was put over 3.5 Å into the oxide. The other values, with the meta-GGA LAK's and the GGA PBEsol's, are single points on r²SCAN's structures. Each functional's last run had a search for lower electronic states, and a free spin unless a note says otherwise. A hybrid gives the oxide the widest gap of these, and is the least suited to the metal. Against 10 measured barriers for electrons, in stacks with stoichiometric interfaces, HSE06 was 1.34 eV off on average (42% of their size), mostly too low. That failed our check, as it did no better between like cases than predicting no change. Against 8 measured barriers for electrons, in stacks with oxidised interfaces, HSE06 was 0.80 eV off on average (25% of their size), mostly too low. That failed our check, as it did no better between like cases than predicting no change. A defect's shift of the barrier had the measured sign in 9 of 9 cases in HSE06, as a median over sites, though 7 of those medians were under 0.1 eV. No formation energy or size of a shift was checked. The members also differ in their sites' own bonding. Each stack has its own density, of 6 to 11 × 10¹³ defects per cm², and no energy is corrected to a lone defect."], "members": [{"member": "TiN(111) with 5.6 more O per nm², 8.1 Å from the electrode's outer plane at interface 1, in the orthorhombic Hf₀.₅Zr₀.₅O₂", "note": "Its charge state is −1 in HSE06, LAK and r²SCAN. In LAK and r²SCAN the oxide's inner atoms hold a little charge at the Fermi level, in the tails of the electrode's states or in states of their own. The clean oxide has filled states of its own in its gap, 1.1 eV under the Fermi level in r²SCAN. With a free spin HSE06 makes a false magnet of this electrode (0.19 μB on its average atom), so its values here have no spin. The oxide's first layer at interface 1 is polarised the other way, which makes a head-to-head wall about 5 Å in, with an extra O atom. The Zr atoms at the head-to-head wall can trap electrons, which then count in the charge state of a defect beside them.", "HSE06": 0.05, "LAK": 0.14, "r²SCAN": 0.09}, {"member": "TiN(111), 8.0 Å from the electrode's outer plane at interface 1, in the orthorhombic Hf₀.₅Zr₀.₅O₂", "note": "In HSE06 the bonding also changed over 5 Å from the defect (O146–Zr158), which is particular to this model, and the bands' shifts include that dipole. In LAK and r²SCAN the oxide's inner atoms hold a little charge at the Fermi level, in the tails of the electrode's states or in states of their own. With a free spin HSE06 makes a false magnet of this electrode (0.10 μB on its average atom), so its values here have no spin. In LAK and r²SCAN the spins of far atoms differ from the clean stack's, which adds noise to that energy.", "HSE06": 0.3, "LAK": 0.36, "r²SCAN": 0.36}, {"member": "W(001) with 6.0 more O per nm², 8.5 Å from the electrode's outer plane at interface 2, in the orthorhombic Hf₀.₅Zr₀.₅O₂", "note": "Its charge state is +1 in HSE06, LAK and r²SCAN. ", "HSE06": 0.89, "LAK": 1.1, "r²SCAN": 0.98}, {"member": "W(001), 8.1 Å from the electrode's outer plane at interface 1, in the orthorhombic Hf₀.₅Zr₀.₅O₂", "note": "Its charge state is −1 in HSE06, LAK and r²SCAN. At interface 2 the electrode has drawn O outwards, so that the oxide's outer layers there are rebuilt and have O vacancies of their own.", "HSE06": 0.66, "LAK": 0.8, "r²SCAN": 0.63}], "agreement": {"margin": 0.05, "all methods": {"on_each_member's_sign": {"agree": 3, "disagree": 0, "too_close_to_tell": 1}, "on_each_pair's_order": {"agree": 6, "disagree": 0}}, "LAK against HSE06": {"on_each_member's_sign": {"agree": 3, "disagree": 0, "too_close_to_tell": 1}, "on_each_pair's_order": {"agree": 6, "disagree": 0}, "mean_difference": 0.125, "mean_absolute_difference_as_percent_of_the_mean_size": 26.3, "mean_absolute_difference_in_changes_between_members_as_percent_of_their_mean_size": 17.4}, "r²SCAN against HSE06": {"on_each_member's_sign": {"agree": 3, "disagree": 0, "too_close_to_tell": 1}, "on_each_pair's_order": {"agree": 6, "disagree": 0}, "mean_difference": 0.04, "mean_absolute_difference_as_percent_of_the_mean_size": 11.6, "mean_absolute_difference_in_changes_between_members_as_percent_of_their_mean_size": 13.2}}}]}